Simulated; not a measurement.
{"series": "A molecule breaks one of a surface atom's bonds (the proton's relay: H₂O; the surface: Ge(100)-(2×1), with one OH and one H on each dimer, and every OH on the same side of the row; the site: 2; the bond: to *Ge (a back bond); the atom's end groups: (OH); the atom's bonds to the solid: 3)", "what_changes": "the etchant", "about": "These values are gathered from the members' own records, and the series may have further members that aren't given here. A pair of members is compared in the methods that have both. The methods disagree on it if two put it in opposite orders, each by more than any stated margin, and it's otherwise too close to tell if one is within that margin. Signs are counted likewise. A percentage is null where the mean size is within the margin. Agreement between methods doesn't show that they're right.", "quantities": [{"quantity": "the barrier from the lowest earlier minimum on the surface to the saddle, in eV", "methods_and_checks": [{"for": ["HF"], "about": "Plane-wave PAW DFT on slabs in VASP 6.6.1, with no zero-point terms. A learned potential proposed the structures, r²SCAN+rVV10 converged them, and any other method is a single point on those. Where 17 saddles from the same search were set against experiments, mostly for small molecules on silicon and metals, r²SCAN+rVV10's energy from the gas was off by 0.38 eV on average (70% of their mean size), and too low in 16. Against seven measured activation energies of eliminations from silanes, halodisilanes and germanes in the gas, r²SCAN+rVV10 with zero-point terms was off by 0.18 eV on average (8%), and missed our mark on the changes between like reactions (0.28 eV off, or about 100% of their mean size). On those molecules ωB97M-V (7%) and CCSD(T) (5%) met our marks. The highest step of one atom's removal didn't predict the measured activation energies of eight whole etches of Si and SiO₂, and missed our mark. Three of those, all by halogens or their atoms, had a stage for which no path to a stable product was found, and the other five were off by 0.8 eV on average (about 80%). These checks, and any counts of repeated searches, are from calculations in our DFT code, another code. The quickest 26 of 28 steps that were searched afresh in both codes had the same sort of outcome, though in one a search found only a part of the path. Their r²SCAN+rVV10 barriers and other energies differed by a mean 0.018 eV (under 2%), and by at most 0.05 eV but for two reaction energies (0.13 and 0.28 eV), whose searches probably found different products. The other 2 weren't compared. RPBE has no dispersion term, so can put a state that dispersion binds, as it does a large adsorbed molecule, far too high. The methods' agreement is therefore also counted without it."}, {"for": ["H₂O"], "about": "Plane-wave PAW DFT on slabs in VASP 6.6.1, with no zero-point terms. A learned potential proposed the structures, r²SCAN+rVV10 converged them, and any other method is a single point on those. Where 17 saddles from the same search were set against experiments, mostly for small molecules on silicon and metals, r²SCAN+rVV10's energy from the gas was off by 0.38 eV on average (70% of their mean size), and too low in 16. Against seven measured activation energies of eliminations from silanes, halodisilanes and germanes in the gas, r²SCAN+rVV10 with zero-point terms was off by 0.18 eV on average (8%), and missed our mark on the changes between like reactions (0.28 eV off, or about 100% of their mean size). On those molecules ωB97M-V (7%) and CCSD(T) (5%) met our marks. The highest step of one atom's removal didn't predict the measured activation energies of eight whole etches of Si and SiO₂, and missed our mark. Three of those, all by halogens or their atoms, had a stage for which no path to a stable product was found, and the other five were off by 0.8 eV on average (about 80%). These checks, and any counts of repeated searches, are from calculations in our DFT code, another code. The quickest 26 of 28 steps that were searched afresh in both codes had the same sort of outcome, though in one a search found only a part of the path. Their r²SCAN+rVV10 barriers and other energies differed by a mean 0.018 eV (under 2%), and by at most 0.05 eV but for two reaction energies (0.13 and 0.28 eV), whose searches probably found different products. The other 2 weren't compared. RPBE has no dispersion term, so can put a state that dispersion binds, as it does a large adsorbed molecule, far too high. The methods' agreement is therefore also counted without it. A value “on a cluster” is a hybrid's on the slab, corrected to the named method on a cluster that is cut from it, and so isn't independent of that hybrid's."}], "members": [{"member": "HF", "note": "A proton is held on the way by the surface's own O, so the surface helps this path as a base or a relay would. ", "r²SCAN+rVV10": 1.73, "HSE06-D3(BJ)": 1.98, "rev-vdW-DF2": 1.68, "RPBE": 1.83}, {"member": "H₂O", "r²SCAN+rVV10": 1.92, "HSE06-D3(BJ)": 2.17, "rev-vdW-DF2": 1.86, "RPBE": 2.05, "ωB97M-V on a cluster": 2.23}], "agreement": {"margin": 0.03, "all methods but RPBE and ωB97M-V on a cluster": {"on_each_member's_sign": {"agree": 2, "disagree": 0}, "on_each_pair's_order": {"agree": 1, "disagree": 0}}, "all methods": {"on_each_member's_sign": {"agree": 2, "disagree": 0}, "on_each_pair's_order": {"agree": 1, "disagree": 0}}, "HSE06-D3(BJ) against r²SCAN+rVV10": {"on_each_member's_sign": {"agree": 2, "disagree": 0}, "on_each_pair's_order": {"agree": 1, "disagree": 0}, "mean_difference": 0.25, "mean_absolute_difference_as_percent_of_the_mean_size": 13.7, "mean_absolute_difference_in_changes_between_members_as_percent_of_their_mean_size": 0.0}, "rev-vdW-DF2 against r²SCAN+rVV10": {"on_each_member's_sign": {"agree": 2, "disagree": 0}, "on_each_pair's_order": {"agree": 1, "disagree": 0}, "mean_difference": -0.055, "mean_absolute_difference_as_percent_of_the_mean_size": 3.0, "mean_absolute_difference_in_changes_between_members_as_percent_of_their_mean_size": 5.3}, "RPBE against r²SCAN+rVV10": {"on_each_member's_sign": {"agree": 2, "disagree": 0}, "on_each_pair's_order": {"agree": 1, "disagree": 0}, "mean_difference": 0.115, "mean_absolute_difference_as_percent_of_the_mean_size": 6.3, "mean_absolute_difference_in_changes_between_members_as_percent_of_their_mean_size": 15.8}}}, {"quantity": "the largest rise on the whole way from the reactants to the products, any desorption included, in eV", "methods_and_checks": [{"for": ["HF"], "about": "Plane-wave PAW DFT on slabs in VASP 6.6.1, with no zero-point terms. A learned potential proposed the structures, r²SCAN+rVV10 converged them, and any other method is a single point on those. Where 17 saddles from the same search were set against experiments, mostly for small molecules on silicon and metals, r²SCAN+rVV10's energy from the gas was off by 0.38 eV on average (70% of their mean size), and too low in 16. Against seven measured activation energies of eliminations from silanes, halodisilanes and germanes in the gas, r²SCAN+rVV10 with zero-point terms was off by 0.18 eV on average (8%), and missed our mark on the changes between like reactions (0.28 eV off, or about 100% of their mean size). On those molecules ωB97M-V (7%) and CCSD(T) (5%) met our marks. The highest step of one atom's removal didn't predict the measured activation energies of eight whole etches of Si and SiO₂, and missed our mark. Three of those, all by halogens or their atoms, had a stage for which no path to a stable product was found, and the other five were off by 0.8 eV on average (about 80%). These checks, and any counts of repeated searches, are from calculations in our DFT code, another code. The quickest 26 of 28 steps that were searched afresh in both codes had the same sort of outcome, though in one a search found only a part of the path. Their r²SCAN+rVV10 barriers and other energies differed by a mean 0.018 eV (under 2%), and by at most 0.05 eV but for two reaction energies (0.13 and 0.28 eV), whose searches probably found different products. The other 2 weren't compared. RPBE has no dispersion term, so can put a state that dispersion binds, as it does a large adsorbed molecule, far too high. The methods' agreement is therefore also counted without it."}, {"for": ["H₂O"], "about": "Plane-wave PAW DFT on slabs in VASP 6.6.1, with no zero-point terms. A learned potential proposed the structures, r²SCAN+rVV10 converged them, and any other method is a single point on those. Where 17 saddles from the same search were set against experiments, mostly for small molecules on silicon and metals, r²SCAN+rVV10's energy from the gas was off by 0.38 eV on average (70% of their mean size), and too low in 16. Against seven measured activation energies of eliminations from silanes, halodisilanes and germanes in the gas, r²SCAN+rVV10 with zero-point terms was off by 0.18 eV on average (8%), and missed our mark on the changes between like reactions (0.28 eV off, or about 100% of their mean size). On those molecules ωB97M-V (7%) and CCSD(T) (5%) met our marks. The highest step of one atom's removal didn't predict the measured activation energies of eight whole etches of Si and SiO₂, and missed our mark. Three of those, all by halogens or their atoms, had a stage for which no path to a stable product was found, and the other five were off by 0.8 eV on average (about 80%). These checks, and any counts of repeated searches, are from calculations in our DFT code, another code. The quickest 26 of 28 steps that were searched afresh in both codes had the same sort of outcome, though in one a search found only a part of the path. Their r²SCAN+rVV10 barriers and other energies differed by a mean 0.018 eV (under 2%), and by at most 0.05 eV but for two reaction energies (0.13 and 0.28 eV), whose searches probably found different products. The other 2 weren't compared. RPBE has no dispersion term, so can put a state that dispersion binds, as it does a large adsorbed molecule, far too high. The methods' agreement is therefore also counted without it. A value “on a cluster” is a hybrid's on the slab, corrected to the named method on a cluster that is cut from it, and so isn't independent of that hybrid's."}], "members": [{"member": "HF", "note": "A proton is held on the way by the surface's own O, so the surface helps this path as a base or a relay would. ", "r²SCAN+rVV10": 1.73, "HSE06-D3(BJ)": 1.98, "rev-vdW-DF2": 1.68, "RPBE": 1.83}, {"member": "H₂O", "r²SCAN+rVV10": 1.92, "HSE06-D3(BJ)": 2.17, "rev-vdW-DF2": 1.86, "RPBE": 2.05, "ωB97M-V on a cluster": 2.23}], "agreement": {"margin": 0.03, "all methods but RPBE and ωB97M-V on a cluster": {"on_each_member's_sign": {"agree": 2, "disagree": 0}, "on_each_pair's_order": {"agree": 1, "disagree": 0}}, "all methods": {"on_each_member's_sign": {"agree": 2, "disagree": 0}, "on_each_pair's_order": {"agree": 1, "disagree": 0}}, "HSE06-D3(BJ) against r²SCAN+rVV10": {"on_each_member's_sign": {"agree": 2, "disagree": 0}, "on_each_pair's_order": {"agree": 1, "disagree": 0}, "mean_difference": 0.25, "mean_absolute_difference_as_percent_of_the_mean_size": 13.7, "mean_absolute_difference_in_changes_between_members_as_percent_of_their_mean_size": 0.0}, "rev-vdW-DF2 against r²SCAN+rVV10": {"on_each_member's_sign": {"agree": 2, "disagree": 0}, "on_each_pair's_order": {"agree": 1, "disagree": 0}, "mean_difference": -0.055, "mean_absolute_difference_as_percent_of_the_mean_size": 3.0, "mean_absolute_difference_in_changes_between_members_as_percent_of_their_mean_size": 5.3}, "RPBE against r²SCAN+rVV10": {"on_each_member's_sign": {"agree": 2, "disagree": 0}, "on_each_pair's_order": {"agree": 1, "disagree": 0}, "mean_difference": 0.115, "mean_absolute_difference_as_percent_of_the_mean_size": 6.3, "mean_absolute_difference_in_changes_between_members_as_percent_of_their_mean_size": 15.8}}}, {"quantity": "the saddle's energy from the gas, in eV", "methods_and_checks": [{"for": ["HF"], "about": "Plane-wave PAW DFT on slabs in VASP 6.6.1, with no zero-point terms. A learned potential proposed the structures, r²SCAN+rVV10 converged them, and any other method is a single point on those. Where 17 saddles from the same search were set against experiments, mostly for small molecules on silicon and metals, r²SCAN+rVV10's energy from the gas was off by 0.38 eV on average (70% of their mean size), and too low in 16. Against seven measured activation energies of eliminations from silanes, halodisilanes and germanes in the gas, r²SCAN+rVV10 with zero-point terms was off by 0.18 eV on average (8%), and missed our mark on the changes between like reactions (0.28 eV off, or about 100% of their mean size). On those molecules ωB97M-V (7%) and CCSD(T) (5%) met our marks. The highest step of one atom's removal didn't predict the measured activation energies of eight whole etches of Si and SiO₂, and missed our mark. Three of those, all by halogens or their atoms, had a stage for which no path to a stable product was found, and the other five were off by 0.8 eV on average (about 80%). These checks, and any counts of repeated searches, are from calculations in our DFT code, another code. The quickest 26 of 28 steps that were searched afresh in both codes had the same sort of outcome, though in one a search found only a part of the path. Their r²SCAN+rVV10 barriers and other energies differed by a mean 0.018 eV (under 2%), and by at most 0.05 eV but for two reaction energies (0.13 and 0.28 eV), whose searches probably found different products. The other 2 weren't compared. RPBE has no dispersion term, so can put a state that dispersion binds, as it does a large adsorbed molecule, far too high. The methods' agreement is therefore also counted without it."}, {"for": ["H₂O"], "about": "Plane-wave PAW DFT on slabs in VASP 6.6.1, with no zero-point terms. A learned potential proposed the structures, r²SCAN+rVV10 converged them, and any other method is a single point on those. Where 17 saddles from the same search were set against experiments, mostly for small molecules on silicon and metals, r²SCAN+rVV10's energy from the gas was off by 0.38 eV on average (70% of their mean size), and too low in 16. Against seven measured activation energies of eliminations from silanes, halodisilanes and germanes in the gas, r²SCAN+rVV10 with zero-point terms was off by 0.18 eV on average (8%), and missed our mark on the changes between like reactions (0.28 eV off, or about 100% of their mean size). On those molecules ωB97M-V (7%) and CCSD(T) (5%) met our marks. The highest step of one atom's removal didn't predict the measured activation energies of eight whole etches of Si and SiO₂, and missed our mark. Three of those, all by halogens or their atoms, had a stage for which no path to a stable product was found, and the other five were off by 0.8 eV on average (about 80%). These checks, and any counts of repeated searches, are from calculations in our DFT code, another code. The quickest 26 of 28 steps that were searched afresh in both codes had the same sort of outcome, though in one a search found only a part of the path. Their r²SCAN+rVV10 barriers and other energies differed by a mean 0.018 eV (under 2%), and by at most 0.05 eV but for two reaction energies (0.13 and 0.28 eV), whose searches probably found different products. The other 2 weren't compared. RPBE has no dispersion term, so can put a state that dispersion binds, as it does a large adsorbed molecule, far too high. The methods' agreement is therefore also counted without it. A value “on a cluster” is a hybrid's on the slab, corrected to the named method on a cluster that is cut from it, and so isn't independent of that hybrid's."}], "members": [{"member": "HF", "note": "A proton is held on the way by the surface's own O, so the surface helps this path as a base or a relay would. ", "r²SCAN+rVV10": 0.11, "HSE06-D3(BJ)": 0.51, "rev-vdW-DF2": 0.14, "RPBE": 1.06}, {"member": "H₂O", "r²SCAN+rVV10": 0.47, "HSE06-D3(BJ)": 0.83, "rev-vdW-DF2": 0.48, "RPBE": 1.52, "ωB97M-V on a cluster": 0.92}], "agreement": {"margin": 0.03, "all methods but RPBE and ωB97M-V on a cluster": {"on_each_member's_sign": {"agree": 2, "disagree": 0}, "on_each_pair's_order": {"agree": 1, "disagree": 0}}, "all methods": {"on_each_member's_sign": {"agree": 2, "disagree": 0}, "on_each_pair's_order": {"agree": 1, "disagree": 0}}, "HSE06-D3(BJ) against r²SCAN+rVV10": {"on_each_member's_sign": {"agree": 2, "disagree": 0}, "on_each_pair's_order": {"agree": 1, "disagree": 0}, "mean_difference": 0.38, "mean_absolute_difference_as_percent_of_the_mean_size": 131.0, "mean_absolute_difference_in_changes_between_members_as_percent_of_their_mean_size": 11.1}, "rev-vdW-DF2 against r²SCAN+rVV10": {"on_each_member's_sign": {"agree": 2, "disagree": 0}, "on_each_pair's_order": {"agree": 1, "disagree": 0}, "mean_difference": 0.02, "mean_absolute_difference_as_percent_of_the_mean_size": 6.9, "mean_absolute_difference_in_changes_between_members_as_percent_of_their_mean_size": 5.6}, "RPBE against r²SCAN+rVV10": {"on_each_member's_sign": {"agree": 2, "disagree": 0}, "on_each_pair's_order": {"agree": 1, "disagree": 0}, "mean_difference": 1.0, "mean_absolute_difference_as_percent_of_the_mean_size": 344.8, "mean_absolute_difference_in_changes_between_members_as_percent_of_their_mean_size": 27.8}}}, {"quantity": "the adsorption energy, in eV", "methods_and_checks": [{"for": ["HF"], "about": "Plane-wave PAW DFT on slabs in VASP 6.6.1, with no zero-point terms. A learned potential proposed the structures, r²SCAN+rVV10 converged them, and any other method is a single point on those. Where 17 saddles from the same search were set against experiments, mostly for small molecules on silicon and metals, r²SCAN+rVV10's energy from the gas was off by 0.38 eV on average (70% of their mean size), and too low in 16. Against seven measured activation energies of eliminations from silanes, halodisilanes and germanes in the gas, r²SCAN+rVV10 with zero-point terms was off by 0.18 eV on average (8%), and missed our mark on the changes between like reactions (0.28 eV off, or about 100% of their mean size). On those molecules ωB97M-V (7%) and CCSD(T) (5%) met our marks. The highest step of one atom's removal didn't predict the measured activation energies of eight whole etches of Si and SiO₂, and missed our mark. Three of those, all by halogens or their atoms, had a stage for which no path to a stable product was found, and the other five were off by 0.8 eV on average (about 80%). These checks, and any counts of repeated searches, are from calculations in our DFT code, another code. The quickest 26 of 28 steps that were searched afresh in both codes had the same sort of outcome, though in one a search found only a part of the path. Their r²SCAN+rVV10 barriers and other energies differed by a mean 0.018 eV (under 2%), and by at most 0.05 eV but for two reaction energies (0.13 and 0.28 eV), whose searches probably found different products. The other 2 weren't compared. RPBE has no dispersion term, so can put a state that dispersion binds, as it does a large adsorbed molecule, far too high. The methods' agreement is therefore also counted without it."}, {"for": ["H₂O"], "about": "Plane-wave PAW DFT on slabs in VASP 6.6.1, with no zero-point terms. A learned potential proposed the structures, r²SCAN+rVV10 converged them, and any other method is a single point on those. Where 17 saddles from the same search were set against experiments, mostly for small molecules on silicon and metals, r²SCAN+rVV10's energy from the gas was off by 0.38 eV on average (70% of their mean size), and too low in 16. Against seven measured activation energies of eliminations from silanes, halodisilanes and germanes in the gas, r²SCAN+rVV10 with zero-point terms was off by 0.18 eV on average (8%), and missed our mark on the changes between like reactions (0.28 eV off, or about 100% of their mean size). On those molecules ωB97M-V (7%) and CCSD(T) (5%) met our marks. The highest step of one atom's removal didn't predict the measured activation energies of eight whole etches of Si and SiO₂, and missed our mark. Three of those, all by halogens or their atoms, had a stage for which no path to a stable product was found, and the other five were off by 0.8 eV on average (about 80%). These checks, and any counts of repeated searches, are from calculations in our DFT code, another code. The quickest 26 of 28 steps that were searched afresh in both codes had the same sort of outcome, though in one a search found only a part of the path. Their r²SCAN+rVV10 barriers and other energies differed by a mean 0.018 eV (under 2%), and by at most 0.05 eV but for two reaction energies (0.13 and 0.28 eV), whose searches probably found different products. The other 2 weren't compared. RPBE has no dispersion term, so can put a state that dispersion binds, as it does a large adsorbed molecule, far too high. The methods' agreement is therefore also counted without it. A value “on a cluster” is a hybrid's on the slab, corrected to the named method on a cluster that is cut from it, and so isn't independent of that hybrid's."}], "members": [{"member": "HF", "r²SCAN+rVV10": -1.62, "HSE06-D3(BJ)": -1.48, "rev-vdW-DF2": -1.54, "RPBE": -0.77}, {"member": "H₂O", "r²SCAN+rVV10": -1.45, "HSE06-D3(BJ)": -1.33, "rev-vdW-DF2": -1.37, "RPBE": -0.53, "ωB97M-V on a cluster": -1.31}], "agreement": {"margin": 0.03, "all methods but RPBE and ωB97M-V on a cluster": {"on_each_member's_sign": {"agree": 2, "disagree": 0}, "on_each_pair's_order": {"agree": 1, "disagree": 0}}, "all methods": {"on_each_member's_sign": {"agree": 2, "disagree": 0}, "on_each_pair's_order": {"agree": 1, "disagree": 0}}, "HSE06-D3(BJ) against r²SCAN+rVV10": {"on_each_member's_sign": {"agree": 2, "disagree": 0}, "on_each_pair's_order": {"agree": 1, "disagree": 0}, "mean_difference": 0.13, "mean_absolute_difference_as_percent_of_the_mean_size": 8.5, "mean_absolute_difference_in_changes_between_members_as_percent_of_their_mean_size": 11.8}, "rev-vdW-DF2 against r²SCAN+rVV10": {"on_each_member's_sign": {"agree": 2, "disagree": 0}, "on_each_pair's_order": {"agree": 1, "disagree": 0}, "mean_difference": 0.08, "mean_absolute_difference_as_percent_of_the_mean_size": 5.2, "mean_absolute_difference_in_changes_between_members_as_percent_of_their_mean_size": 0.0}, "RPBE against r²SCAN+rVV10": {"on_each_member's_sign": {"agree": 2, "disagree": 0}, "on_each_pair's_order": {"agree": 1, "disagree": 0}, "mean_difference": 0.885, "mean_absolute_difference_as_percent_of_the_mean_size": 57.7, "mean_absolute_difference_in_changes_between_members_as_percent_of_their_mean_size": 41.2}}}, {"quantity": "the reaction energy, in eV", "methods_and_checks": [{"for": ["HF"], "about": "Plane-wave PAW DFT on slabs in VASP 6.6.1, with no zero-point terms. A learned potential proposed the structures, r²SCAN+rVV10 converged them, and any other method is a single point on those. Where 17 saddles from the same search were set against experiments, mostly for small molecules on silicon and metals, r²SCAN+rVV10's energy from the gas was off by 0.38 eV on average (70% of their mean size), and too low in 16. Against seven measured activation energies of eliminations from silanes, halodisilanes and germanes in the gas, r²SCAN+rVV10 with zero-point terms was off by 0.18 eV on average (8%), and missed our mark on the changes between like reactions (0.28 eV off, or about 100% of their mean size). On those molecules ωB97M-V (7%) and CCSD(T) (5%) met our marks. The highest step of one atom's removal didn't predict the measured activation energies of eight whole etches of Si and SiO₂, and missed our mark. Three of those, all by halogens or their atoms, had a stage for which no path to a stable product was found, and the other five were off by 0.8 eV on average (about 80%). These checks, and any counts of repeated searches, are from calculations in our DFT code, another code. The quickest 26 of 28 steps that were searched afresh in both codes had the same sort of outcome, though in one a search found only a part of the path. Their r²SCAN+rVV10 barriers and other energies differed by a mean 0.018 eV (under 2%), and by at most 0.05 eV but for two reaction energies (0.13 and 0.28 eV), whose searches probably found different products. The other 2 weren't compared. RPBE has no dispersion term, so can put a state that dispersion binds, as it does a large adsorbed molecule, far too high. The methods' agreement is therefore also counted without it."}, {"for": ["H₂O"], "about": "Plane-wave PAW DFT on slabs in VASP 6.6.1, with no zero-point terms. A learned potential proposed the structures, r²SCAN+rVV10 converged them, and any other method is a single point on those. Where 17 saddles from the same search were set against experiments, mostly for small molecules on silicon and metals, r²SCAN+rVV10's energy from the gas was off by 0.38 eV on average (70% of their mean size), and too low in 16. Against seven measured activation energies of eliminations from silanes, halodisilanes and germanes in the gas, r²SCAN+rVV10 with zero-point terms was off by 0.18 eV on average (8%), and missed our mark on the changes between like reactions (0.28 eV off, or about 100% of their mean size). On those molecules ωB97M-V (7%) and CCSD(T) (5%) met our marks. The highest step of one atom's removal didn't predict the measured activation energies of eight whole etches of Si and SiO₂, and missed our mark. Three of those, all by halogens or their atoms, had a stage for which no path to a stable product was found, and the other five were off by 0.8 eV on average (about 80%). These checks, and any counts of repeated searches, are from calculations in our DFT code, another code. The quickest 26 of 28 steps that were searched afresh in both codes had the same sort of outcome, though in one a search found only a part of the path. Their r²SCAN+rVV10 barriers and other energies differed by a mean 0.018 eV (under 2%), and by at most 0.05 eV but for two reaction energies (0.13 and 0.28 eV), whose searches probably found different products. The other 2 weren't compared. RPBE has no dispersion term, so can put a state that dispersion binds, as it does a large adsorbed molecule, far too high. The methods' agreement is therefore also counted without it. A value “on a cluster” is a hybrid's on the slab, corrected to the named method on a cluster that is cut from it, and so isn't independent of that hybrid's."}], "members": [{"member": "HF", "note": "It's to the lowest product found, which is at another bond or site than the path. The path's own is -0.05 eV in r²SCAN+rVV10.", "r²SCAN+rVV10": -0.19, "HSE06-D3(BJ)": 0.07, "rev-vdW-DF2": -0.11, "RPBE": 0.31}, {"member": "H₂O", "r²SCAN+rVV10": 0.14, "HSE06-D3(BJ)": 0.36, "rev-vdW-DF2": 0.2, "RPBE": 0.7, "ωB97M-V on a cluster": 0.27}], "agreement": {"margin": 0.03, "all methods but RPBE and ωB97M-V on a cluster": {"on_each_member's_sign": {"agree": 1, "disagree": 1}, "on_each_pair's_order": {"agree": 1, "disagree": 0}}, "all methods": {"on_each_member's_sign": {"agree": 1, "disagree": 1}, "on_each_pair's_order": {"agree": 1, "disagree": 0}}, "HSE06-D3(BJ) against r²SCAN+rVV10": {"on_each_member's_sign": {"agree": 1, "disagree": 1}, "on_each_pair's_order": {"agree": 1, "disagree": 0}, "mean_difference": 0.24, "mean_absolute_difference_as_percent_of_the_mean_size": 145.5, "mean_absolute_difference_in_changes_between_members_as_percent_of_their_mean_size": 12.1}, "rev-vdW-DF2 against r²SCAN+rVV10": {"on_each_member's_sign": {"agree": 2, "disagree": 0}, "on_each_pair's_order": {"agree": 1, "disagree": 0}, "mean_difference": 0.07, "mean_absolute_difference_as_percent_of_the_mean_size": 42.4, "mean_absolute_difference_in_changes_between_members_as_percent_of_their_mean_size": 6.1}, "RPBE against r²SCAN+rVV10": {"on_each_member's_sign": {"agree": 1, "disagree": 1}, "on_each_pair's_order": {"agree": 1, "disagree": 0}, "mean_difference": 0.53, "mean_absolute_difference_as_percent_of_the_mean_size": 321.2, "mean_absolute_difference_in_changes_between_members_as_percent_of_their_mean_size": 18.2}}}]}